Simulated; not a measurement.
{"formula": "HfTi3N4", "space_group": "Cmmm", "property": "Bader charges", "method": {"name": "r²SCAN, with Bader's analysis of the density", "program": "our DFT code", "known_error": "In our tests on over 100 crystals, our DFT code's and VASP's mean charges of an element differed by 0.01 e in the median, and by about 0.3 e at most, in perchlorates, where our DFT code's match a calculation with all the electrons."}, "notes": ["A Bader charge is not an oxidation state: in a salt it's usually smaller, and in an alloy it also counts how the atoms share the space.", "Our own script averages the atoms' charges, and gives any maximum of the density on a bond between two like atoms of a non-metal or metalloid to those atoms.", "Electrons between the atoms, as in an electride, count as an atom's unless the density has a maximum there.", "The values leave out spin–orbit coupling."], "values": {"mean_charges_e": {"Hf": 2.13, "Ti": 1.81, "N": -1.89}, "mean_basin_volumes_Å3": {"Hf": 10.2, "Ti": 8.0, "N": 11.6}}, "structure": {"cell": {"a": 6.098, "b": 8.631, "c": 3.06}, "sites": [["Hf", "2a", 0, 0, 0], ["Ti", "2b", 0.5, 0, 0], ["Ti", "4f", 0.25, 0.25, 0.5], ["N", "4h", 0.2571, 0, 0.5], ["N", "4i", 0, 0.2537, 0]], "relaxed_in": "r²SCAN", "starting_structure": "a calculated one from the Alexandria database"}, "ground_state": {"method": "r²SCAN", "program": "our DFT code", "energy_above_hull_meV_per_atom": 31, "magnetic_order": "none"}, "run_times": {"this_property": ["Our DFT code, r²SCAN single point with Bader charges (8 atoms, 1,024 k-points): 19 s on 4 vCPUs (AMD EPYC)."]}}